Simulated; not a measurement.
{"formula": "ScPtIn", "space_group": "P-62m", "property": "shifts of the vibrations at Γ with pressure", "method": {"name": "harmonic modes at Γ, from force constants by perturbation theory in r²SCAN, in cells with 2% less and more volume, with the shape and atoms relaxed", "program": "The DFT code, with our own scripts for the modes and their slopes", "known_error": "In our only test on a metal, Sb, the slope was nearly twice the measured one, while in 14 insulators without moments, half of 62 measured slopes, all under 10 cm⁻¹ per GPa, were met within 0.4."}, "notes": ["A Grüneisen parameter is −d ln ν/d ln V, and a slope is that times the frequency over the bulk modulus, both at zero pressure and 0 K.", "In our tests, two codes' Grüneisen parameters differed by up to 0.15 for lines above 170 cm⁻¹, and mostly by up to 0.4 for those from 90 to 150, and none under 90 was compared. For a line near 90 cm⁻¹ that pressure softens fast, they were −5.9 and −4.4.", "In our tests on 20 non-magnetic metals in r²SCAN, 1.5 times the k-points along each axis changed the highest line's Grüneisen parameter by 3% or less in 18, and by 10 and 14% in the other two.", "The k-points can move a metal's low modes far: in our tests a denser mesh raised one by half in one metal, and made a large imaginary one real in another.", "The values leave out spin–orbit coupling."], "caution": "Some of these results are doubtful; see the notes after them.", "values": {"highest_mode_slope_cm-1_per_GPa": 2.9, "highest_mode_gruneisen_parameter": 1.52, "least_gruneisen_parameter_of_modes_from_50_cm-1": 1.0, "modes": [{"frequency_cm-1": 72, "symmetry": "E′", "allowed_in": "Raman and infrared", "gruneisen_parameter": 1.0, "slope_cm-1_per_GPa": 0.6, "kinetic_energy_and_motion": "Pt 69%, In 29%"}, {"frequency_cm-1": 77, "symmetry": "A1″", "allowed_in": "neither Raman nor infrared", "gruneisen_parameter": 2.2, "slope_cm-1_per_GPa": 1.4, "kinetic_energy_and_motion": "Pt 100%"}, {"frequency_cm-1": 80, "symmetry": "A2″", "allowed_in": "infrared", "gruneisen_parameter": 1.7, "slope_cm-1_per_GPa": 1.2, "kinetic_energy_and_motion": "Pt 80%, In 20%"}, {"frequency_cm-1": 102, "symmetry": "A2′", "allowed_in": "neither Raman nor infrared", "gruneisen_parameter": 2.8, "slope_cm-1_per_GPa": 2.4, "kinetic_energy_and_motion": "In 79%, Sc 21%"}, {"frequency_cm-1": 107, "symmetry": "E′", "allowed_in": "Raman and infrared", "gruneisen_parameter": 1.9, "slope_cm-1_per_GPa": 1.7, "kinetic_energy_and_motion": "Pt 97%"}, {"frequency_cm-1": 117, "symmetry": "E″", "allowed_in": "Raman", "gruneisen_parameter": 1.6, "slope_cm-1_per_GPa": 1.6, "kinetic_energy_and_motion": "In 95%"}, {"frequency_cm-1": 128, "symmetry": "A1′", "allowed_in": "Raman", "gruneisen_parameter": 1.7, "slope_cm-1_per_GPa": 1.8, "kinetic_energy_and_motion": "In 62%, Sc 38%"}, {"frequency_cm-1": 136, "symmetry": "E′", "allowed_in": "Raman and infrared", "gruneisen_parameter": 3.6, "slope_cm-1_per_GPa": 4.1, "kinetic_energy_and_motion": "Sc 67%, Pt 28%"}, {"frequency_cm-1": 144, "symmetry": "E′", "allowed_in": "Raman and infrared", "gruneisen_parameter": 2.5, "slope_cm-1_per_GPa": 3.0, "kinetic_energy_and_motion": "In 40%, Sc 36%, Pt 24%"}, {"frequency_cm-1": 148, "symmetry": "A2″", "allowed_in": "infrared", "gruneisen_parameter": 1.5, "slope_cm-1_per_GPa": 1.9, "kinetic_energy_and_motion": "Pt 57%, Sc 26%, In 17%"}, {"frequency_cm-1": 162, "symmetry": "E″", "allowed_in": "Raman", "gruneisen_parameter": 2.4, "slope_cm-1_per_GPa": 3.3, "kinetic_energy_and_motion": "Sc 95%"}, {"frequency_cm-1": 173, "symmetry": "E′", "allowed_in": "Raman and infrared", "gruneisen_parameter": 2.06, "slope_cm-1_per_GPa": 3.0, "kinetic_energy_and_motion": "In 65%, Pt 25%"}, {"frequency_cm-1": 183, "symmetry": "A2″", "allowed_in": "infrared", "gruneisen_parameter": 1.88, "slope_cm-1_per_GPa": 2.9, "kinetic_energy_and_motion": "Sc 61%, In 31%"}, {"frequency_cm-1": 209, "symmetry": "E′", "allowed_in": "Raman and infrared", "gruneisen_parameter": 1.96, "slope_cm-1_per_GPa": 3.5, "kinetic_energy_and_motion": "Sc 71%, In 27%"}, {"frequency_cm-1": 219, "symmetry": "A2′", "allowed_in": "neither Raman nor infrared", "gruneisen_parameter": 2.7, "slope_cm-1_per_GPa": 5.0, "kinetic_energy_and_motion": "Sc 79%, In 21%"}, {"frequency_cm-1": 226, "symmetry": "A1′", "allowed_in": "Raman", "gruneisen_parameter": 1.52, "slope_cm-1_per_GPa": 2.9, "kinetic_energy_and_motion": "Sc 62%, In 38%"}], "bulk_modulus_GPa": 117, "percent_change_of_axes_for_1_percent_of_volume": {"a": 0.17, "c": 0.65}}, "structure": {"cell": {"a": 7.562, "c": 3.527}, "sites": [["Sc", "3f", 0.3994, 0, 0], ["Pt", "1a", 0, 0, 0], ["Pt", "2d", "1/3", "2/3", 0.5], ["In", "3g", 0.7274, 0, 0.5]], "relaxed_in": "r²SCAN", "starting_structure": "a calculated one from the Materials Project"}, "ground_state": {"method": "r²SCAN", "program": "dft", "energy_above_hull_meV_per_atom": 0, "magnetic_order": "none"}, "notes_on_the_results": {"notes": ["If it's really a metal, free electrons largely hide the infrared lines.", "In its harmonic spectrum, by frozen waves, a mode at Γ or on the zone's boundary is too soft, beside the calculation's noise, to be sure of its frequency or that it's real.", "The remaining notes are on the crystal's structure and ground state.", "Learned potentials relaxed some other structures of this formula and put them higher, and DFT didn't calculate them, so one may still be lower."]}, "run_times": {"this_property": ["r²SCAN relaxation in a fixed cell, 7 runs (9 atoms, 686 k-points): from 7 s to 17 s (both of those: 3 steps) on 16 vCPUs (AMD EPYC), summing to 81 s.", "r²SCAN DFPT Γ-point phonons with their ground state, 3 runs (9 atoms, 686 k-points): 16 to 18 min each on 16 vCPUs (AMD EPYC), summing to 50 min.", "Together these used 14 vCPU-hours."]}}